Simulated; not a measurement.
{"formula": "SrSc2O4", "space_group": "Fd-3m", "property": "relaxed structure and formation energy", "method": {"name": "r²SCAN", "program": "dft", "known_error": "On oxides and halides in our tests, it missed measured formation enthalpies by 0.07 eV per atom and volumes by 1% on average. Its competing phases and elements may have used any of our builds. Put on one zero, their energies agreed within 0.13 meV per atom in nine of ten, but about one magnetic run in fifty ended in another state."}, "notes": ["A learned potential took the relaxation's first steps, and DFT finished it. No distortion of lower symmetry was looked for, except any that an order of spins or orbitals brings, so the crystal may be unstable against one.", "The hull is built from a list of measured and predicted phases of these elements, in the same method. Most of those were relaxed by a learned potential and then loosely by DFT, which in a few left the potential's cell as it was.", "In our tests the cohesive energies of 22 transition metals missed by 0.4 eV per atom on average, and a compound carries its elements' errors in proportion.", "The formation energy is relative to fcc Sr (ferromagnetic in r²SCAN, unlike the real metal; the moments lower that metal by about 8 meV per Sr atom), hcp Sc (ferromagnetic in r²SCAN, unlike the real metal; the moments lower that metal by about 40 meV per Sc atom) and O₂ molecules.", "The gap in r²SCAN is typically 20 to 30% too narrow, by our tests."], "structure": {"origin_choice": 2, "cell": {"a": 9.255}, "sites": [["Sr", "8a", 0.125, 0.125, 0.125], ["Sc", "16d", 0.5, 0.5, 0.5], ["O", "32e", 0.2701, 0.2701, 0.2701]], "relaxed_in": "r²SCAN", "before_relaxation": {"source": "a calculated one from the Materials Project", "space_group": "Fd-3m", "origin_choice": 2, "cell": {"a": 9.331}, "sites": [["Sr", "8a", 0.125, 0.125, 0.125], ["Sc", "16d", 0.5, 0.5, 0.5], ["O", "32e", 0.2699, 0.2699, 0.2699]]}}, "values": {"formation_energy_eV_per_atom": -3.584, "energy_above_hull_meV_per_atom": 63, "cohesive_energy_eV_per_atom": 6.62, "band_gap_eV": 4.07, "gap_is_direct": false, "least_direct_gap_eV": 4.47, "density_g_per_cm3": 4.05, "volume_Å3_per_atom": 14.16, "magnetic_order": "none", "dimensions_of_bonding": 3, "is_polar": false, "nearest_neighbours_Å": {"Sc–O": 2.14, "Sr–O": 2.33}, "neighbours": {"Sr": "4 O at 2.33 Å [SrO₄ tetrahedron]", "Sc": "6 O at 2.14 Å [ScO₆ octahedron, angles 80 to 100°]", "O": "3 Sc at 2.14 Å and 1 Sr at 2.33 Å"}, "shortest_distances_of_other_pairs_Å": {"Sc–Sc": 3.27, "Sr–Sc": 3.84}, "lowest_mixture_of_other_formulas": [{"formula": "Sc2O3", "space_group": "Ia-3", "share_of_atoms": 0.714, "formation_energy_eV_per_atom": -3.857, "structure_is_from": "the Materials Project"}, {"formula": "SrO", "space_group": "Fm-3m", "share_of_atoms": 0.286, "formation_energy_eV_per_atom": -2.976, "structure_is_from": "the Materials Project"}], "energy_above_that_mixture_meV_per_atom": 21}, "measured": ["Measured on SrSc2O4 (Pnma): density 4.59 g/cm³."], "notes_on_the_results": {"notes": ["Through its 4 O, Sr shares corners with 12 Sc. Through its 6 O, Sc shares edges with 6 Sc, and corners with 6 Sr.", "The crystal lies 63 meV per atom above another structure of this formula, one from the Materials Project in space group Pnma. That structure has a formation energy of −3.647 eV per atom and 12.5 Å³ per atom, and is listed with 28 atoms in its primitive cell. On its own mesh of k-points, that structure's gap is 4.0 eV in r²SCAN.", "No moments survive from a start with parallel spins.", "The band gap is indirect, from X to Γ. The least direct gap lies at Γ."]}, "run_times": {"relaxation_and_ground_state": ["The learned potential PET-MAD, first guess at the structure, which DFT may not use (14 atoms): 18 s on 4 vCPUs (AMD EPYC).", "r²SCAN single point, 2 runs (14 atoms): 9 s (6×6×6 k-mesh) and 11 s (4×4×4 k-mesh, spin-polarised) on 4 vCPUs (AMD EPYC).", "r²SCAN relaxation (14 atoms, 4×4×4 k-mesh, 4 steps): 8 s on 4 vCPUs (AMD EPYC).", "r²SCAN single point with band energies, 2 runs (14 atoms, 4×4×4 k-mesh): 7 s (bands at 11 k-points) and 9 s (bands at 32 k-points) on 4 vCPUs (AMD EPYC).", "Together these used 4.1 vCPU-minutes."]}}